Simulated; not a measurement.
{"formula": "LaAu2Ga2Sn", "space_group": "P-3m1", "property": "relaxed structure and formation energy", "method": {"name": "r²SCAN", "program": "dft", "known_error": "On alloys and other crystals with few anions or none in our tests, it missed measured formation enthalpies by 0.05 eV per atom and volumes by 1.5% on average. Its competing phases and elements may have used any of our builds. Put on one zero, their energies agreed within 0.13 meV per atom in nine of ten, but about one magnetic run in fifty ended in another state."}, "notes": ["A learned potential took the relaxation's first steps, and DFT finished it. No distortion of lower symmetry was looked for, except any that an order of spins or orbitals brings, so the crystal may be unstable against one.", "The values with spin–orbit coupling rest on a further run, with no atom moved. All the others leave it out.", "The hull is built from a list of measured and predicted phases of these elements, in the same method. Most of those were relaxed by a learned potential and then loosely by DFT, which in a few left the potential's cell as it was.", "In our tests the cohesive energies of 22 transition metals missed by 0.4 eV per atom on average, and a compound carries its elements' errors in proportion.", "The states at the Fermi level are averaged over about 0.1 eV.", "The formation energy is relative to double hcp La, fcc Au, α-Ga and grey Sn.", "Our list of phases has no other structure of this formula, so none was compared.", "r²SCAN puts grey tin, the reference for Sn, about 0.1 eV per atom too far below white tin, the metal (against the real difference in Mehl et al., arXiv:2010.07168). So a metal's formation energy can be about 0.1 eV too high for each Sn atom, as our fit to measured intermetallics also finds, with a wide scatter. That changes its energy above the hull only where elemental Sn is a competing phase."], "structure": {"cell": {"a": 4.537, "c": 7.312}, "sites": [["La", "1a", 0, 0, 0], ["Au", "2d", "1/3", "2/3", 0.2901], ["Ga", "2d", "1/3", "2/3", 0.748], ["Sn", "1b", 0, 0, 0.5]], "relaxed_in": "r²SCAN", "before_relaxation": {"source": "a calculated one from the Alexandria database", "space_group": "P-3m1", "cell": {"a": 4.608, "c": 7.218}, "sites": [["La", "1a", 0, 0, 0], ["Au", "2d", "1/3", "2/3", 0.2855], ["Ga", "2d", "1/3", "2/3", 0.7497], ["Sn", "1b", 0, 0, 0.5]]}}, "values": {"formation_energy_eV_per_atom": -0.521, "energy_above_hull_meV_per_atom": 116, "cohesive_energy_eV_per_atom": 3.81, "band_gap_eV": 0.0, "states_at_fermi_level_per_eV_per_atom": 0.38, "unenhanced_sommerfeld_coefficient_mJ_per_K2_per_mol_of_atoms": 0.9, "density_g_per_cm3": 10.07, "volume_Å3_per_atom": 21.73, "magnetic_order": "none", "formation_energy_with_spin_orbit_eV_per_atom": -0.531, "band_gap_with_spin_orbit_eV": 0.0, "states_at_fermi_level_with_spin_orbit_per_eV_per_atom": 0.4, "dimensions_of_bonding": 3, "is_polar": false, "nearest_neighbours_Å": {"Au–Ga": 2.63, "Au–Sn": 3.04, "La–Ga": 3.2}, "neighbours": {"La": "6 Ga at 3.20 Å, 6 Au at 3.37 Å and 2 Sn at 3.66 Å", "Au": "4 Ga (3 at 2.63 and 1 at 3.35 Å), 3 Sn at 3.04 Å and 3 La at 3.37 Å", "Ga": "4 Au (3 at 2.63 and 1 at 3.35 Å), 3 Sn at 3.19 Å and 3 La at 3.20 Å", "Sn": "6 Au at 3.04 Å, 6 Ga at 3.19 Å and 2 La at 3.66 Å"}, "lowest_mixture_of_other_formulas": [{"formula": "La2Au3Ga5", "space_group": "Ibam", "share_of_atoms": 0.556, "formation_energy_eV_per_atom": -0.757, "structure_is_from": "Alexandria"}, {"formula": "LaAu2GaSn", "space_group": "P4/nmm", "share_of_atoms": 0.278, "formation_energy_eV_per_atom": -0.724, "structure_is_from": "OQMD"}, {"formula": "Au2Sn3", "space_group": "Pnma", "share_of_atoms": 0.139, "formation_energy_eV_per_atom": -0.115, "structure_is_from": "our own calculations"}, {"formula": "Sn", "share_of_atoms": 0.028}], "energy_above_that_mixture_meV_per_atom": 116}, "notes_on_the_results": {"notes": ["No lower state came from starting with parallel or opposed spins."]}, "run_times": {"relaxation_and_ground_state": ["The learned potential PET-MAD, first guess at the structure, which DFT may not use (6 atoms): 11 s on 4 vCPUs (Intel Xeon).", "r²SCAN single point, 7 runs: from 6 s (6 atoms, 288 k-points, light settings) to 16 s (12 atoms, 144 k-points, spin-polarised, light settings) on 4 vCPUs (Intel Xeon), summing to 76 s.", "r²SCAN single point, 2 runs (12 atoms, 144 k-points, spin-polarised, light settings): 9 to 14 s each on 16 vCPUs (AMD EPYC).", "r²SCAN relaxation (6 atoms, 320 k-points, 6 steps): 22 s on 4 vCPUs (Intel Xeon).", "r²SCAN single point with band energies (6 atoms, 450 k-points, bands at 202 k-points): 22 s on 4 vCPUs (Intel Xeon).", "r²SCAN single point with density of states (6 atoms, 196 k-points, 1,568-point k-mesh for the density of states): 25 s on 4 vCPUs (Intel Xeon).", "r²SCAN+SOC single point with density of states (6 atoms, 196 k-points, 1,568-point k-mesh for the density of states): 16 s on 16 vCPUs (AMD EPYC).", "Together these used 21 vCPU-minutes."]}}